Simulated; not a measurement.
{"formula": "InN", "crystal": "InN", "space_group": "P6_3mc", "property": "how much a point defect lowers the lattice thermal conductivity", "of": {"defect": "Mo on In's site", "site": "2b (0.3333, 0.6667, -0.0022)", "charge": 3, "unpaired_electrons": 0, "guest's_distance_from_that_site_in_r²SCAN_Å": 0.01, "masses_amu": {"Mo": 96.0, "In": 114.8}, "1e20_per_cm3_as_percent_of_the_atoms": 0.16}, "series": ["Defects on In's site in InN, at a charge of +3, as scatterers of heat", "Mo on In's site in InN, at each charge, as a scatterer of heat", "Mo on In's site in different crystals, at a charge of +3, as a scatterer of heat"], "method": {"programs": "VASP 6.6.1 for the forces, phono3py 4.13 for three-phonon scattering and the Boltzmann equation, FourPhonon 1.3 for four-phonon scattering, and our own scripts for the sum over the three lowest branches, isotope scattering (by Tamura's formula), relaxations, force constants and T-matrix", "steps": ["The defect's spin and starting structure were taken from a separate search of ours in VASP, among several structures. By that search's energies in r²SCAN, set against HSE06's band edges, this is its stable charge for Fermi levels from 0 to 0.63 eV above the valence-band top, in a gap of 0.68 eV.", "It was relaxed in r²SCAN in supercells of 72 and 192 sites, and from r²SCAN's structure in HSE06 and in PBEsol in 72, each at that method's own lattice constants, in a uniform background charge. Since one k-point can distort a defect in the small supercell, r²SCAN relaxed it there with 3 symmetric ones, and the force that one alone then leaves was taken out of the other two methods' relaxations. Its distances and stretching constants are given for the large supercell in r²SCAN, and for the small one in the other two.", "In each of those, force constants were calculated for the guest and its first neighbours, and for any far-moved or spin-bearing atoms and their neighbours, by moves of ±0.02 Å, with symmetry used for equivalent atoms. In r²SCAN's small supercell that was done for the nearest 18 atoms, out to about the second neighbours, and every method takes the outer ones' part from there. HSE06 and PBEsol take the change from the small supercell to the large one from r²SCAN. Further out, to about 10 Å, the change in the force constants comes from the defect's strain and the pure crystal's third-order constants.", "Each phonon's rate of scattering is the T-matrix's, which holds to all orders for one defect in an endless crystal (after Mingo and others, 2010). It's averaged over the defect's orientations, multiplied by the concentration, and added to the phonon's other rates. A rate that is given for a frequency is a weighted mean over the phonons within about 12% of it, each scaled to it as the fourth power (or within about 20% and as the square, for the pure crystal's). So near a sharp resonance it can be far from the rate at that very frequency. Mass and bonds interfere, so their separate parts don't add up to the whole. A resonance here is a frequency at which one scattering channel's phase shift rises through an odd multiple of π/2, where that channel scatters as strongly as it can. It may be sharp or very broad, and is counted only if the shift goes on by at least 0.1π before it falls back. The shifts are found with the crystal's spectrum smoothed over about 0.2% of its highest frequency, so a resonance that needs a sharper feature of that spectrum, such as a flat band's edge, isn't counted. In 200 tests on coarser grids of frequencies and wavevectors, 96% gave the same result within 3%. In the others the lowest resonance moved by up to 60%, or was found on only one grid.", "The pure crystal was relaxed in each method, at 0 K and with no thermal expansion. HSE06's was relaxed in r²SCAN with the hybrid's change in the forces and stress added, as found in a supercell of 72 atoms.", "Its harmonic force constants come from moving each atom by ±0.02 Å, in r²SCAN in a supercell of 192 atoms. HSE06's and PBEsol's are those, plus the method's own difference from r²SCAN in 72 atoms. Each supercell has one k-point, away from Γ, and a cutoff of 420 eV. The dipoles' long-range part has VASP's Born charges in PBEsol, and the electronic permittivity in HSE06 from our DFT code. It's multiplied by 1.08 in HSE06 and 0.89 in PBEsol, as fitted to their distant force constants.", "Its third- and fourth-order constants were fitted to the forces in small, randomly shaken supercells, in r²SCAN and in PBEsol. HSE06 has no fit of its own. It takes r²SCAN's, with the third order multiplied by 1.02, the ratio of the two methods' cubic forces in one shaken supercell.", "The conductivity is the lattice's alone, with three-phonon, four-phonon and natural isotope scattering, and is a mean over directions unless one is named. Relaxation times were summed over a mesh of 10,625 wavevectors, except in the three lowest branches, which our own script summed over 6,000 distinct ones that crowd towards Γ. There the three- and four-phonon rates are interpolated, with the three-phonon ones near Γ calculated on meshes two and four times as fine. For longer waves than were calculated, both are taken to fall as the square of the frequency. What the full solution of the Boltzmann equation adds to the relaxation times' result was taken from a mesh of 2,025 wavevectors, and the tunnelling between branches was added."], "known_error": "This method missed our pass mark against measurements at 300 K. For 11 impurities that give few free carriers, r²SCAN's added thermal resistivity is typically off by a factor of 1.6, either way, where the mark was 1.5. The worst three are off by 2.5 to 3, and the conductivity itself typically by 22%. Of 21 pairs of their samples that differ clearly, 15 are in the right order. A twelfth impurity gave no result. It's much worse for dopants that give free carriers. For five in Si, 3C-SiC and GaN, the measured added resistivity is typically four times r²SCAN's, and can be far more, probably because the carriers' own scattering is left out. So these values aren't those of a crystal with that many free carriers. The change in the force constants is cut off beyond the nearest atoms, in every method alike. Against r²SCAN's own forces for a frozen sound wave, on ten dopants, that put the bonds' part of the scattering off by about 10% in the middle of the acoustic band, and by a typical factor of 1.5 (2.7 at worst) at the lowest frequencies tested, either way. Against published calculations of 12 defects, r²SCAN's added resistivity is within 40% for nine. For three shallow dopants it's about two to four times smaller than theirs, which we haven't explained."}, "results": {"r²SCAN": {"mean_conductivity_at_300_K_without_free_carriers_W_per_m_K": {"pure": 114, "1e17 per cm³": 113, "1e18 per cm³": 111, "1e19 per cm³": 92.1, "1e20 per cm³": 49.4, "1e21 per cm³": 18.2}, "defects_per_cm3_that_lower_it_by": {"a tenth": 4.2e+18, "half": 6.7e+19}, "with_1e20_defects_per_cm3": {"fall_at_300_K_percent": 57, "added_thermal_resistivity_at_300_K_m_K_per_kW": 11, "conductivity_at_300_K_with_part_of_the_scattering_W_per_m_K": {"the change of mass alone": 105, "the change of the bonds alone": 49.2}, "other_conductivities_W_per_m_K": {"across c, at 300 K": {"pure": 111, "with_defects": 49.0}, "along c, at 300 K": {"pure": 120, "with_defects": 50.0}, "at 200 K": {"pure": 196, "with_defects": 69.0}, "at 400 K": {"pure": 78.2, "with_defects": 39.0}, "at 600 K": {"pure": 46.4, "with_defects": 27.9}, "with boundaries that limit free paths to 20 nm, at 300 K": {"pure": 12.7, "with_defects": 8.61}, "with boundaries that limit free paths to 100 nm, at 300 K": {"pure": 35.3, "with_defects": 17.3}, "with boundaries that limit free paths to 1000 nm, at 300 K": {"pure": 80.0, "with_defects": 31.9}}, "below_which_half_of_the_heat_is_carried_by_relaxation_times_at_300_K": {"frequency_THz": {"pure": 2.7}, "free_path_nm": {"pure": 260}}, "mean_scattering_rates_of_phonons_at_300_K_per_ns": {"0.5 THz": {"by_their_mass_alone": 0.00055, "in_the_pure_crystal": 1.4}, "1 THz": {"by_their_mass_alone": 0.0089, "in_the_pure_crystal": 3.0}, "1.5 THz": {"by_their_mass_alone": 0.048, "in_the_pure_crystal": 5.3}, "2 THz": {"by_their_mass_alone": 0.18}, "3 THz": {"by_their_mass_alone": 2.1, "in_the_pure_crystal": 38}, "4 THz": {"by_their_mass_alone": 3.6, "in_the_pure_crystal": 25}}}, "lowest_resonance": {"frequency_THz": 5.6}, "the_guest's_neighbours": [{"to": "1 N", "distance_Å": 1.88, "stretching_constant_eV_per_Å2": 16.7}, {"to": "3 N", "distance_Å": 1.89, "stretching_constant_eV_per_Å2": 15.8}], "In's_neighbours_in_the_pure_crystal": [{"to": "3 N", "distance_Å": 2.16, "stretching_constant_eV_per_Å2": 7.0}, {"to": "1 N", "distance_Å": 2.17, "stretching_constant_eV_per_Å2": 6.5}], "principal_stiffnesses_against_moving_that_atom_alone_eV_per_Å2": {"Mo": [37.0, 37.9, 37.9], "In in the pure crystal": [13.9, 14.7, 14.7]}}, "HSE06": {"mean_conductivity_at_300_K_without_free_carriers_W_per_m_K": {"pure": 128, "1e17 per cm³": 127, "1e18 per cm³": 124, "1e19 per cm³": 100, "1e20 per cm³": 52.4, "1e21 per cm³": 19.5}, "defects_per_cm3_that_lower_it_by": {"a tenth": 3.5e+18, "half": 5.8e+19}, "with_1e20_defects_per_cm3": {"fall_at_300_K_percent": 59, "added_thermal_resistivity_at_300_K_m_K_per_kW": 11, "conductivity_at_300_K_with_part_of_the_scattering_W_per_m_K": {"the change of mass alone": 117, "the change of the bonds alone": 52.0}, "other_conductivities_W_per_m_K": {"across c, at 300 K": {"pure": 126, "with_defects": 52.4}, "along c, at 300 K": {"pure": 132, "with_defects": 52.4}, "at 200 K": {"pure": 221, "with_defects": 73.6}, "at 400 K": {"pure": 87.6, "with_defects": 41.5}, "at 600 K": {"pure": 52.0, "with_defects": 29.8}, "with boundaries that limit free paths to 20 nm, at 300 K": {"pure": 13.3, "with_defects": 8.71}, "with boundaries that limit free paths to 100 nm, at 300 K": {"pure": 37.6, "with_defects": 17.3}, "with boundaries that limit free paths to 1000 nm, at 300 K": {"pure": 87.7, "with_defects": 32.3}}, "below_which_half_of_the_heat_is_carried_by_relaxation_times_at_300_K": {"frequency_THz": {"pure": 2.8}, "free_path_nm": {"pure": 280}}, "mean_scattering_rates_of_phonons_at_300_K_per_ns": {"0.5 THz": {"by_their_mass_alone": 0.00048, "in_the_pure_crystal": 1.1}, "1 THz": {"by_their_mass_alone": 0.0079, "in_the_pure_crystal": 2.6}, "1.5 THz": {"by_their_mass_alone": 0.043, "in_the_pure_crystal": 4.8}, "2 THz": {"by_their_mass_alone": 0.15, "in_the_pure_crystal": 9.6}, "3 THz": {"by_their_mass_alone": 2.0, "in_the_pure_crystal": 38}, "4 THz": {"by_their_mass_alone": 3.7, "in_the_pure_crystal": 25}}}, "lowest_resonance": {"frequency_THz": 5.6}, "the_guest's_neighbours": [{"to": "1 N", "distance_Å": 1.86, "stretching_constant_eV_per_Å2": 17.4}, {"to": "3 N", "distance_Å": 1.88, "stretching_constant_eV_per_Å2": 15.6}], "In's_neighbours_in_the_pure_crystal": [{"to": "4 N", "distance_Å": 2.16, "stretching_constant_eV_per_Å2": 6.9}], "principal_stiffnesses_against_moving_that_atom_alone_eV_per_Å2": {"Mo": [38.7, 39.6, 39.6], "In in the pure crystal": [14.2, 15.1, 15.1]}}, "PBEsol": {"mean_conductivity_at_300_K_without_free_carriers_W_per_m_K": {"pure": 109, "1e17 per cm³": 108, "1e18 per cm³": 106, "1e19 per cm³": 88.2, "1e20 per cm³": 47.1, "1e21 per cm³": 17.1}, "defects_per_cm3_that_lower_it_by": {"a tenth": 4.3e+18, "half": 6.8e+19}, "with_1e20_defects_per_cm3": {"fall_at_300_K_percent": 57, "added_thermal_resistivity_at_300_K_m_K_per_kW": 12, "conductivity_at_300_K_with_part_of_the_scattering_W_per_m_K": {"the change of mass alone": 101, "the change of the bonds alone": 47.0}, "other_conductivities_W_per_m_K": {"across c, at 300 K": {"pure": 106, "with_defects": 46.8}, "along c, at 300 K": {"pure": 115, "with_defects": 47.7}, "at 200 K": {"pure": 188, "with_defects": 65.9}, "at 400 K": {"pure": 74.4, "with_defects": 37.2}, "at 600 K": {"pure": 43.9, "with_defects": 26.5}, "with boundaries that limit free paths to 20 nm, at 300 K": {"pure": 12.3, "with_defects": 8.33}, "with boundaries that limit free paths to 100 nm, at 300 K": {"pure": 33.9, "with_defects": 16.7}, "with boundaries that limit free paths to 1000 nm, at 300 K": {"pure": 76.4, "with_defects": 30.6}}, "below_which_half_of_the_heat_is_carried_by_relaxation_times_at_300_K": {"frequency_THz": {"pure": 2.6}, "free_path_nm": {"pure": 280}}, "mean_scattering_rates_of_phonons_at_300_K_per_ns": {"0.5 THz": {"by_their_mass_alone": 0.00058, "in_the_pure_crystal": 1.4}, "1 THz": {"by_their_mass_alone": 0.0095, "in_the_pure_crystal": 3.1}, "1.5 THz": {"by_their_mass_alone": 0.052, "in_the_pure_crystal": 5.5}, "2 THz": {"by_their_mass_alone": 0.2}, "3 THz": {"by_their_mass_alone": 2.1, "in_the_pure_crystal": 37}, "4 THz": {"by_their_mass_alone": 3.5, "in_the_pure_crystal": 23}}}, "lowest_resonance": {"frequency_THz": 5.5}, "the_guest's_neighbours": [{"to": "1 N", "distance_Å": 1.87, "stretching_constant_eV_per_Å2": 17.0}, {"to": "3 N", "distance_Å": 1.89, "stretching_constant_eV_per_Å2": 15.5}], "In's_neighbours_in_the_pure_crystal": [{"to": "4 N", "distance_Å": 2.16, "stretching_constant_eV_per_Å2": 6.8}], "principal_stiffnesses_against_moving_that_atom_alone_eV_per_Å2": {"Mo": [36.2, 37.0, 37.0], "In in the pure crystal": [13.5, 14.2, 14.2]}}}, "structure": {"host": {"cell_in_Å": {"r²SCAN": {"a": 3.552, "c": 5.729}, "HSE06": {"a": 3.541, "c": 5.712}, "PBEsol": {"a": 3.538, "c": 5.716}}, "sites_in_r²SCAN": [["In", "2b", 0.3333, 0.6667, -0.0022], ["N", "2b", 0.3333, 0.6667, 0.3772]], "starting_structure": "a measured one from the Crystallography Open Database"}, "the_guest's_place_in_r²SCAN_as_fractions_of_the_cell": [0.333, 0.667, 0.999], "nearby_atoms_in_r²SCAN_in_Å_from_the_guest_with_x_along_a_and_y_in_the_plane_of_a_and_b": [["Mo", 0.0, 0.0, 0.0], ["N", 0.0, 0.0, 1.88], ["N", 1.55, -0.89, -0.61], ["N", 0.0, 1.79, -0.61], ["N", -1.56, -0.9, -0.61], ["In", 1.83, -1.06, 2.87], ["In", 0.0, 2.11, 2.87], ["In", -1.83, -1.06, 2.87], ["In", 1.77, -1.02, -2.93], ["N", 0.0, 0.0, -3.57], ["In", 0.0, 2.04, -2.93], ["In", -1.77, -1.02, -2.93], ["In", -1.83, 3.09, 0.01], ["In", 1.76, -3.13, 0.01], ["In", 3.59, 0.04, 0.01], ["In", 1.83, 3.09, 0.01], ["In", -3.59, 0.04, 0.01], ["In", -1.76, -3.12, 0.01]]}, "notes": {"on all the methods": ["These values are for this defect alone, spread at random, with no clusters or precipitates. The higher concentrations may be far more than the crystal can dissolve.", "A charged defect comes with free carriers or with other defects that balance its charge, and their own scattering is left out, as is any heat that carriers conduct. For a shallow dopant, the free carriers can scatter more than the dopant does.", "The charge's pull on the ions is included only within the supercell. In 16 tests in r²SCAN, carrying it on to 11 Å by Coulomb's law typically raised the added resistivity by about 10% (from −4 to +21%), so it's probably a little low here, unless other charges screen that pull. The rates at the lowest frequencies typically rose by half, and at most nearly threefold, while some others fell. In 56 more tests it moved the lowest resonance by over 10% in about a tenth, and at most by a factor of two.", "Spin–orbit coupling is left out.", "In r²SCAN, the added resistivity at 1e20 per cm³ changes by 2.1% without the finest mesh of wavevectors, by relaxation times, and by 16% if the second neighbours' own force constants come from the strain alone. So the change in the bonds reaches far, and some of it probably lies beyond the atoms that were moved.", "In the small supercell, one k-point leaves a force of up to 0.16 eV/Å in r²SCAN on the structure that was relaxed with several. So the defect feels its periodic images strongly there, and the other methods' differences from r²SCAN are less sure.", "The pure crystal's band gap closes, or nearly so, at Γ in PBEsol. The supercells' k-points avoid Γ, and have a gap.", "The pure crystal's own force constants and scattering rates were calculated once beforehand, in 780 core-hours, which the runs below leave out.", "VASP prints its BRMIX warning once in a charged cell's first, rough run, since that starts from neutral atoms' density. That one is harmless."]}, "run_times": ["r²SCAN relaxation in VASP, 3 runs (72 to 192 atoms): 265 to 2,085 s each on 32 vCPUs (AMD EPYC).", "r²SCAN relaxation in VASP (72 atoms): 196 s on 16 vCPUs (AMD EPYC).", "r²SCAN force constants in VASP, 3 runs (72 atoms): 625 to 1,925 s each on 16 vCPUs (AMD EPYC, Intel Xeon).", "the change in the force constants, and the supercell's stability, 4 runs: 2 to 3 s each on 4 vCPUs (AMD EPYC, Intel Xeon).", "r²SCAN force constants in VASP, 3 runs (192 atoms): 3,379 to 7,557 s each on 32 vCPUs (AMD EPYC).", "the T-matrix, and the Boltzmann equation in phono3py, 3 runs: 168 to 198 s each on 16 vCPUs (Intel Xeon).", "the scattering's phase shifts, for any resonances, 3 runs: 66 to 81 s each on 16 vCPUs (AMD EPYC, Intel Xeon).", "HSE06 relaxation in VASP (72 atoms): 2,020 s on 32 vCPUs (AMD EPYC).", "HSE06 force constants in VASP, 3 runs (72 atoms): 2,240 to 2,774 s each on 32 vCPUs (AMD EPYC).", "PBEsol relaxation in VASP (72 atoms): 218 s on 16 vCPUs (AMD EPYC).", "PBEsol force constants in VASP (72 atoms): 977 s on 16 vCPUs (AMD EPYC)."]}